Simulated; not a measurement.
{"material": "amorphous Si₆₉Ca₃₁ oxynitride with 45% N", "nominal_atomic_percent": {"Ca": 13.03, "N": 26.09, "O": 31.89, "Si": 29.0}, "how_its_cells_were_made": "The learned potential PET-MAD-S 1.6 cooled 6 melts of about 100 atoms (starting temperature 3600 to 4100 K) at 80 to 90 K/ps, with its pressure corrected to DFT's, to 45% of their starting temperature, and then to 300 K in a few ps. VASP, in r²SCAN+rVV10 without spin, then relaxed each glass's atoms and volume at 0 K. Springs kept the hot anions from pairing. So fast a quench leaves more disorder than a real glass has, and the composition may really crystallise or unmix.", "cells": 6, "density": {"method": "The volume that VASP's r²SCAN+rVV10 gave after the learned potential's quench.", "known_error": "It was 4% from the measured density (root mean square) in 45 oxide glasses and dense films.", "g_per_cm3": 2.89}, "thermal_conductivity": {"method": "Calculated by the harmonic theory of Allen and Feldman, in r²SCAN+rVV10 without spin, by our plane-wave PAW DFT code. That relaxed each cell's atoms again at its volume, to 0.003 eV/Å, and found its force constants by perturbation theory, at 500 eV and Γ. They were interpolated to 4×4×4 wavevectors, with the long-ranged forces of the Born charges. A mode's diffusivity sums its couplings to the others by the heat flux, and we gave that sum's delta function a Gaussian's standard deviation of 1.4 to 1.5 meV, which is four spacings of the lower half of the modes. The modes have Bose–Einstein statistics, and the structure is frozen at every temperature. Anharmonicity, the long free paths of sound waves, any electrons' heat and a film's interfaces are left out.", "known_error": "It usually reads low, and it failed its check on films. For about 55 bulk oxide glasses at room temperature, it gave a median 0.8 of the measured value, and 0.65 to 1.1 for eight in ten. About a quarter of those were measured as diffusivities, which we multiplied by our own heat capacities. For 19 oxide and nitride films the median was 0.8 too, but that range was 0.5 to 1.6, and it predicted the changes between one laboratory's films no better than assuming none. In–Zn and In–Ga–Zn oxides read 0.45 to 0.75, and no oxide of Hf or Zr could be checked. Other temperatures are nearly unchecked, and the cold values can be much lower still, as Si₃N₄'s was at 100 K.", "numerical_tests": "In tests on three to fourteen oxide cells each, other k-points, a higher cutoff or HSE06 moved the value at 300 K by under 2%. Twice the atoms moved Al₂O₃'s by 2%, and SiO₂'s by −1 ± 8%. VASP's force constants, with our own sum, agreed within 3% in two cells.", "cautions": ["Some of these results are doubtful; see the notes after them."], "at_300_k_w_per_m_k": 0.977, "its_standard_error_over_the_cells": 0.02, "by_cell_at_300_k_w_per_m_k": {"1": 0.899, "2": 1.02, "3": 1.0, "4": 0.991, "5": 1.04, "6": 0.911}, "thermal_diffusivity_at_300_k_mm2_per_s": 0.477, "by_temperature_w_per_m_k": {"100 K": 0.456, "150 K": 0.658, "200 K": 0.8, "250 K": 0.901, "300 K": 0.977, "400 K": 1.08, "500 K": 1.14, "600 K": 1.18}, "notes_on_the_results": {"cautions": ["In cell 5, some interpolated modes away from Γ are imaginary, and are left out."]}}, "minimum_thermal_conductivity": {"method": "Cahill and Pohl's formula, for comparison, with the speeds of sound from Voigt's averages of VASP's r²SCAN+rVV10 elastic constants. For those a learned potential proposed how the ions follow a strain.", "known_error": "For about 75 oxides and nitrides, the value at 300 K was a median 1.0 times the measured one, and 0.7 to 1.6 for eight in ten. Such cells' Young's moduli average about a fifth under the measured ones, so the speeds are probably a tenth low.", "longitudinal_and_transverse_speeds_km_per_s": [7.04, 3.89], "at_300_k_w_per_m_k": 1.2, "at_high_temperature_w_per_m_k": 1.5}, "thermodynamics": {"method": "Our harmonic sums over the same r²SCAN+rVV10 modes of our DFT code, at constant volume.", "known_error": "They weren't checked against measurements. They leave out anharmonicity, expansion, the glass transition and the configurational entropy.", "heat_capacity_j_per_g_k": {"100 K": 0.245, "150 K": 0.395, "200 K": 0.52, "250 K": 0.624, "300 K": 0.709, "400 K": 0.833, "500 K": 0.914, "600 K": 0.968}, "vibrational_entropy_at_300_k_j_per_k_and_mole_of_atoms": 14.5, "zero_point_energy_mev_per_atom": 95.3}, "vibrations": {"method": "Our sums over the same harmonic r²SCAN+rVV10 modes and Allen–Feldman diffusivities of our DFT code, with the cells pooled. A participation ratio is 1 where all atoms share a mode's energy equally.", "known_error": "They weren't checked against measurements. In four cells of various glasses, VASP's wavenumbers agreed within about 5 cm⁻¹ (root mean square). So small a cell describes the lowest band poorly, and overstates a localised mode's participation ratio.", "columns": ["per cent of the modes", "their mean diffusivity in mm²/s", "per cent of the conductivity at 300 K", "their mean participation ratio at Γ", "per cent of the infrared intensity at Γ, by the Born charges of every cell"], "by_wavenumber_per_cm": {"0 to 100": [4.5, 0.952, 14.0, 0.22, 0.6], "100 to 200": [13.2, 0.636, 26.8, 0.31, 2.7], "200 to 300": [14.0, 0.544, 22.5, 0.42, 3.8], "300 to 400": [13.3, 0.444, 15.7, 0.47, 5.3], "400 to 500": [11.9, 0.372, 10.2, 0.44, 8.9], "500 to 600": [7.7, 0.274, 4.1, 0.37, 6.6], "600 to 700": [5.8, 0.231, 2.1, 0.28, 4.9], "700 to 800": [6.6, 0.18, 1.5, 0.25, 9.6], "800 to 900": [6.6, 0.154, 1.0, 0.16, 17.8], "900 to 1000": [7.3, 0.195, 1.1, 0.17, 21.0], "1000 to 1100": [6.0, 0.232, 0.8, 0.14, 12.6], "1100 to 1200": [2.3, 0.176, 0.2, 0.06, 3.9], "1200 to 1300": [0.6, 0.05, 0.0, 0.02, 1.8], "1300 to 1400": [0.2, 0.022, 0.0, 0.02, 0.4]}}, "dielectric_response": {"method": "Perturbation theory in r²SCAN+rVV10 by our DFT code, on a shifted 2×2×2 mesh, with the ions' part from the harmonic modes at Γ. One soft mode can dominate that part in a cell, so these are medians over every cell.", "known_error": "These weren't themselves checked against measurements. In 356 oxide cells both constants were a median 2% above those of a method in VASP, whose static constant erred by about 25% against measured oxides. That one was 1.6 to 1.8 times too high for five of nine films with much La or Zr, and only 0.4 to 0.6 of the four highest measured constants, those of Nb₂O₅, SrTa₂O₆, LaLuO₃ and a bismuth borate.", "electronic_dielectric_constant": 3.26, "static_dielectric_constant": 9.38, "mean_born_charges_e": {"Ca": 2.4, "N": -2.26, "O": -1.95, "Si": 3.1}}, "run_times": ["r²SCAN+rVV10 relaxation, perturbation theory with a field and Allen–Feldman sums in our DFT code, 6 runs (100 atoms): 365 to 461 s each on 16 vCPUs (AMD EPYC)."]}